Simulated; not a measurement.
{"formula": "YP5O14", "space_group": "C2/c", "property": "phonon spectrum", "method": {"name": "harmonic phonons by finite displacements in r²SCAN", "program": "The DFT code for the forces and phonopy 4.13 for the interpolation, with our own scripts for the force constants and sums", "known_error": "In our tests of r²SCAN on insulators without moments, the highest optical frequency at Γ, without any longitudinal shift, was typically 1.3% from the measured one (91 crystals) and the entropy at 298 K 1.2% (62), with nine in ten within about 6 and 4%, but one soft polar mode was 30% too low."}, "notes": ["The force constants are from frozen waves at 6 distinct wavevectors, on a superlattice that is at least 18 Å across.", "The LO–TO splitting is from Born charges and ε∞ found by perturbation theory with r²SCAN.", "The sums over the modes are given whether or not the crystal survives to each temperature, and leave out anharmonicity and thermal expansion.", "An instability between the calculated wavevectors could be missed, as could a weak one to a uniform strain.", "The Debye temperature is that of a Debye spectrum with the same mean frequency, and can lie far from the usual one, which rests on the sound waves.", "The dispersion's lines are in the reciprocal axes of the conventional cell, and run from Γ up to the wave that doubles the primitive cell. A point with * is interpolated, which is least sure for the lowest branches, and can make a real mode imaginary. At ζ = 0 the longitudinal modes have their shift for that direction. Only the lowest and the highest modes are listed, and … stands for the rest.", "Wavevectors q are in the reciprocal axes of the conventional cell.", "The remaining notes are on the crystal's structure and ground state.", "The gap in r²SCAN is typically 20 to 30% too narrow, by our tests."], "structure": {"cell": {"a": 12.919, "b": 12.791, "c": 12.467, "beta": 91.43}, "sites": [["Y", "4e", 0, 0.0201, 0.25], ["Y", "4e", 0, 0.4684, 0.25], ["P", "8f", 0.0239, 0.3486, 0.5336], ["P", "8f", 0.146, 0.034, 0.9996], ["P", "8f", 0.1488, 0.1683, 0.6029], ["P", "8f", 0.1779, 0.2483, 0.2605], ["P", "8f", 0.1823, 0.3632, 0.8906], ["O", "8f", 0.0239, 0.3983, 0.4273], ["O", "8f", 0.0602, 0.4028, 0.6327], ["O", "8f", 0.0769, 0.0655, 0.087], ["O", "8f", 0.0855, 0.2393, 0.5223], ["O", "8f", 0.0899, 0.1287, 0.693], ["O", "8f", 0.0918, 0.3019, 0.9437], ["O", "8f", 0.113, 0.038, 0.8863], ["O", "8f", 0.1161, 0.1549, 0.2844], ["O", "8f", 0.1291, 0.3491, 0.2322], ["O", "8f", 0.1527, 0.4516, 0.8219], ["O", "8f", 0.1935, 0.0822, 0.5273], ["O", "8f", 0.2419, 0.2731, 0.8348], ["O", "8f", 0.2441, 0.2375, 0.636], ["O", "8f", 0.2496, 0.3966, 0.9916]], "relaxed_in": "r²SCAN", "starting_structure": "a calculated one from the Materials Project"}, "values": {"has_imaginary_modes": false, "highest_frequency_cm-1": 1404, "optical_frequencies_at_gamma_cm-1": [54, 62, 63, 66, 77, 78, 79, 80, 82, 82, 83, 92, 94, 98, 100, 103, 113, 114, 117, 117, 117, 126, 129, 131, 132, 134, 137, 139, 140, 144, 146, 146, 157, 159, 161, 165, 166, 169, 170, 175, 182, 185, 185, 186, 188, 189, 189, 190, 193, 195, 199, 201, 202, 207, 208, 211, 212, 217, 222, 225, 228, 230, 232, 235, 236, 237, 238, 240, 243, 252, 253, 257, 267, 269, 272, 272, 274, 284, 289, 290, 292, 302, 304, 306, 308, 314, 329, 331, 333, 344, 345, 345, 345, 349, 351, 358, 359, 361, 370, 375, 384, 390, 395, 395, 396, 400, 400, 401, 403, 414, 419, 421, 422, 434, 434, 439, 444, 446, 452, 454, 454, 456, 458, 459, 465, 465, 467, 473, 475, 484, 484, 485, 493, 508, 510, 515, 517, 517, 520, 530, 533, 538, 541, 542, 545, 548, 551, 551, 554, 556, 563, 564, 570, 575, 577, 580, 584, 649, 661, 667, 679, 680, 687, 702, 713, 720, 722, 723, 733, 736, 742, 745, 749, 750, 753, 756, 757, 767, 768, 771, 775, 925, 926, 927, 928, 952, 955, 987, 991, 992, 1002, 1023, 1025, 1030, 1032, 1037, 1053, 1072, 1079, 1082, 1087, 1091, 1092, 1099, 1101, 1151, 1151, 1154, 1154, 1162, 1162, 1164, 1168, 1174, 1174, 1178, 1181, 1284, 1286, 1289, 1291, 1296, 1298, 1301, 1306, 1307, 1309, 1309, 1312, 1314, 1319, 1327, 1330, 1331, 1354, 1383, 1401], "frequencies_at_zone_boundary_cm-1": {"q = (1, 0, 0)": [44, 66, 68, 73, 75, 76, 79, 87, 87, 91, 94, 94, 94, 95, 96, 106, 107, 109, 110, 110, 115, 115, 118, 119, 122, 128, 128, 133, 137, 140, 141, 143, 146, 149, 149, 151, 156, 157, 164, 164, 166, 173, 177, 178, 178, 180, 181, 188, 189, 189, 193, 195, 195, 198, 198, 200, 201, 207, 209, 210, 211, 212, 213, 218, 223, 230, 233, 233, 244, 250, 251, 252, 254, 259, 261, 266, 272, 275, 275, 276, 281, 282, 290, 296, 306, 307, 311, 312, 314, 315, 319, 320, 339, 340, 344, 345, 353, 354, 354, 355, 370, 376, 379, 379, 390, 391, 391, 395, 401, 406, 410, 411, 416, 416, 420, 420, 426, 429, 435, 439, 445, 446, 453, 454, 461, 462, 467, 467, 472, 472, 478, 482, 485, 492, 493, 495, 510, 512, 516, 520, 524, 527, 535, 536, 539, 541, 545, 546, 546, 551, 552, 553, 557, 564, 568, 568, 570, 573, 574, 576, 659, 665, 666, 675, 687, 690, 704, 704, 721, 726, 728, 733, 739, 740, 745, 747, 755, 756, 759, 760, 761, 769, 776, 779, 938, 942, 945, 947, 958, 965, 967, 970, 993, 999, 1008, 1024, 1029, 1037, 1049, 1060, 1082, 1083, 1084, 1087, 1094, 1094, 1101, 1117, 1150, 1150, 1151, 1157, 1160, 1165, 1166, 1174, 1176, 1179, 1183, 1203, 1282, 1288, 1291, 1297, 1298, 1301, 1303, 1307, 1308, 1308, 1309, 1311, 1313, 1318, 1322, 1325, 1328, 1373, 1380, 1404], "q = (0, 0, 1/2)": [45, 45, 47, 47, 60, 60, 64, 64, 73, 73, 80, 80, 87, 87, 98, 98, 99, 99, 107, 107, 111, 111, 119, 119, 123, 123, 129, 129, 133, 133, 137, 137, 147, 147, 152, 152, 163, 163, 163, 163, 170, 170, 178, 178, 186, 186, 187, 187, 191, 191, 193, 193, 198, 198, 202, 202, 211, 211, 217, 217, 224, 224, 229, 229, 231, 231, 235, 235, 237, 237, 242, 242, 253, 253, 261, 261, 269, 269, 273, 273, 285, 285, 294, 294, 303, 303, 307, 307, 323, 323, 329, 329, 342, 342, 348, 348, 349, 349, 362, 362, 363, 363, 380, 380, 391, 391, 396, 396, 399, 399, 402, 402, 416, 416, 422, 422, 434, 434, 445, 445, 448, 448, 453, 453, 458, 458, 462, 462, 470, 470, 479, 479, 483, 483, 491, 491, 509, 509, 515, 515, 519, 519, 533, 533, 539, 539, 544, 544, 550, 550, 551, 551, 563, 563, 569, 569, 575, 575, 583, 583, 653, 653, 672, 672, 692, 692, 710, 710, 722, 722, 724, 724, 742, 742, 748, 748, 751, 751, 758, 758, 767, 767, 773, 773, 926, 926, 928, 928, 953, 953, 991, 991, 1006, 1006, 1027, 1027, 1033, 1033, 1046, 1046, 1079, 1079, 1082, 1082, 1091, 1091, 1101, 1101, 1151, 1151, 1154, 1154, 1162, 1162, 1166, 1166, 1174, 1174, 1179, 1179, 1285, 1285, 1294, 1294, 1296, 1296, 1303, 1303, 1305, 1305, 1314, 1314, 1320, 1320, 1326, 1326, 1372, 1372, 1397, 1397], "q = (1/2, 1/2, 0)": [48, 48, 54, 66, 67, 71, 72, 74, 79, 83, 84, 88, 90, 94, 95, 100, 104, 105, 108, 109, 109, 112, 116, 127, 128, 128, 131, 132, 132, 135, 138, 143, 143, 147, 149, 155, 160, 162, 163, 165, 169, 170, 175, 176, 178, 179, 186, 188, 193, 194, 194, 196, 196, 198, 201, 202, 205, 207, 209, 210, 210, 212, 224, 226, 231, 232, 232, 238, 240, 241, 248, 248, 252, 257, 259, 260, 269, 272, 275, 276, 284, 286, 291, 294, 302, 304, 305, 313, 320, 321, 323, 324, 342, 343, 343, 350, 351, 353, 355, 361, 368, 373, 378, 381, 389, 392, 396, 398, 399, 401, 403, 405, 416, 417, 420, 423, 429, 431, 439, 440, 441, 453, 454, 455, 459, 459, 463, 465, 470, 472, 473, 480, 486, 491, 497, 498, 512, 515, 518, 518, 521, 524, 533, 534, 538, 540, 541, 542, 547, 547, 554, 555, 558, 563, 567, 567, 569, 572, 583, 583, 658, 660, 671, 673, 685, 686, 709, 709, 720, 722, 725, 730, 740, 744, 747, 748, 753, 754, 756, 760, 765, 768, 774, 779, 926, 927, 943, 945, 954, 957, 982, 993, 1002, 1006, 1021, 1023, 1029, 1041, 1042, 1050, 1079, 1083, 1083, 1084, 1093, 1096, 1106, 1114, 1150, 1150, 1154, 1155, 1162, 1164, 1168, 1169, 1177, 1178, 1183, 1184, 1285, 1287, 1293, 1293, 1296, 1300, 1304, 1305, 1306, 1308, 1310, 1316, 1317, 1322, 1325, 1329, 1344, 1350, 1390, 1399], "q = (1, 0, 1/2)": [53, 53, 73, 73, 75, 75, 78, 78, 86, 86, 89, 89, 97, 97, 105, 105, 107, 107, 109, 109, 117, 117, 125, 125, 128, 128, 134, 134, 136, 136, 146, 146, 148, 148, 151, 151, 158, 158, 161, 161, 166, 166, 170, 170, 178, 178, 185, 185, 190, 190, 195, 195, 196, 196, 198, 198, 205, 205, 210, 210, 213, 213, 215, 215, 226, 226, 233, 233, 248, 248, 253, 253, 256, 256, 263, 263, 272, 272, 274, 274, 283, 283, 290, 290, 309, 309, 311, 311, 315, 315, 320, 320, 340, 340, 348, 348, 350, 350, 355, 355, 374, 374, 378, 378, 390, 390, 394, 394, 406, 406, 407, 407, 417, 417, 419, 419, 430, 430, 438, 438, 446, 446, 450, 450, 462, 462, 467, 467, 473, 473, 482, 482, 486, 486, 495, 495, 514, 514, 515, 515, 526, 526, 536, 536, 539, 539, 545, 545, 551, 551, 552, 552, 560, 560, 567, 567, 571, 571, 575, 575, 662, 662, 668, 668, 693, 693, 702, 702, 725, 725, 732, 732, 740, 740, 743, 743, 753, 753, 762, 762, 766, 766, 777, 777, 940, 940, 946, 946, 962, 962, 968, 968, 997, 997, 1007, 1007, 1046, 1046, 1052, 1052, 1081, 1081, 1086, 1086, 1094, 1094, 1106, 1106, 1150, 1150, 1154, 1154, 1165, 1165, 1166, 1166, 1178, 1178, 1188, 1188, 1286, 1286, 1292, 1292, 1296, 1296, 1304, 1304, 1306, 1306, 1311, 1311, 1315, 1315, 1320, 1320, 1364, 1364, 1393, 1393], "q = (1/2, 1/2, 1/2)": [55, 55, 61, 62, 68, 71, 74, 75, 76, 79, 80, 84, 91, 91, 97, 99, 101, 105, 107, 107, 110, 116, 120, 121, 122, 126, 128, 133, 136, 140, 143, 149, 149, 149, 154, 156, 157, 159, 164, 165, 168, 170, 172, 174, 174, 176, 185, 186, 189, 192, 193, 195, 198, 198, 201, 204, 205, 205, 210, 210, 214, 218, 225, 226, 229, 230, 233, 238, 242, 246, 248, 249, 251, 253, 256, 260, 271, 272, 273, 276, 286, 286, 292, 293, 302, 304, 306, 314, 316, 320, 323, 328, 341, 342, 344, 349, 350, 355, 358, 361, 371, 371, 379, 380, 387, 391, 396, 397, 400, 401, 403, 406, 415, 418, 422, 422, 428, 431, 438, 439, 442, 451, 455, 457, 459, 459, 462, 465, 469, 471, 473, 480, 489, 491, 497, 498, 512, 514, 517, 519, 521, 522, 533, 533, 538, 539, 542, 543, 545, 549, 554, 557, 561, 562, 565, 565, 568, 573, 582, 582, 659, 660, 667, 670, 692, 699, 703, 705, 718, 723, 726, 731, 740, 741, 747, 749, 750, 755, 756, 763, 767, 768, 773, 778, 927, 927, 943, 945, 954, 959, 976, 983, 1004, 1008, 1025, 1026, 1036, 1038, 1041, 1045, 1081, 1081, 1083, 1084, 1094, 1096, 1105, 1108, 1150, 1150, 1151, 1155, 1163, 1163, 1166, 1166, 1178, 1180, 1180, 1183, 1285, 1287, 1287, 1295, 1298, 1300, 1301, 1305, 1306, 1306, 1312, 1313, 1317, 1318, 1322, 1323, 1368, 1368, 1389, 1389]}, "dispersion_cm-1": {"(ζ, 0, 0)": {"ζ = 0": [0, 0, 0, 54, 62, 63, 66, 77, 78, 79, 80, 82, 82, 84, 92, 94, 98, "…", 1330, 1331, 1354, 1383, 1401], "ζ = 1/2*": [44, 46, 56, 65, 67, 73, 74, 77, 78, 82, 85, 86, 90, 92, 96, "…", 1326, 1329, 1363, 1386, 1398], "ζ = 1": [44, 66, 68, 73, 75, 76, 79, 87, 87, 91, 93, 94, 95, 95, 96, "…", 1325, 1328, 1373, 1380, 1404]}, "(0, ζ, 0)": {"ζ = 0": [0, 0, 0, 54, 62, 63, 66, 77, 78, 79, 80, 82, 82, 83, 92, 94, 98, "…", 1331, 1352, 1354, 1389, 1401], "ζ = 1/2*": [43, 47, 62, 63, 64, 67, 69, 73, 74, 77, 85, 92, 92, 95, 96, "…", 1329, 1337, 1361, 1387, 1404], "ζ = 1": [44, 66, 68, 73, 75, 76, 79, 87, 87, 91, 93, 94, 95, 95, 96, "…", 1325, 1328, 1373, 1380, 1404]}, "(0, 0, ζ)": {"ζ = 0": [0, 0, 0, 54, 62, 63, 66, 77, 78, 79, 80, 82, 82, 84, 92, 94, 98, "…", 1331, 1354, 1383, 1392, 1401], "ζ = 1/4*": [24, 24, 40, 56, 61, 63, 64, 70, 71, 72, 76, 85, 89, 92, 93, "…", 1329, 1360, 1380, 1393, 1400], "ζ = 1/2": [45, 45, 47, 47, 60, 60, 64, 64, 73, 73, 80, 80, 87, 87, 98, 98, 99, 99, 107, 107, 111, 111, 119, 119, 123, 123, 129, 129, 133, 133, "…", 1314, 1314, 1320, 1320, 1326, 1326, 1372, 1372, 1397, 1397]}}, "density_of_states": {"bin_width_cm-1": 100, "percent_of_modes": [7, 16, 12, 10, 11, 10, 2, 8, 0, 4, 6, 6, 2, 6, 0]}, "mean_frequency_cm-1": 545, "mean_frequency_by_element_cm-1": {"Y": 185, "P": 641, "O": 536}, "debye_temperature_of_the_mean_frequency_K": 1045, "widest_gap_cm-1": 146, "branch_groups": [{"branches": 160, "range_cm-1": [0, 587], "kinetic_energy_percent": {"O": 73, "P": 20}}, {"branches": 24, "range_cm-1": [649, 779], "kinetic_energy_percent": {"P": 51, "O": 49}}, {"branches": 16, "range_cm-1": [925, 1060], "kinetic_energy_percent": {"O": 74, "P": 26}}, {"branches": 8, "range_cm-1": [1072, 1127], "kinetic_energy_percent": {"O": 90, "P": 10}}, {"branches": 12, "range_cm-1": [1150, 1203], "kinetic_energy_percent": {"O": 77, "P": 23}}, {"branches": 20, "range_cm-1": [1282, 1404], "kinetic_energy_percent": {"O": 58, "P": 42}}], "zero_point_energy_meV_per_atom": 101.3, "vibrational_free_energy_meV_per_atom": {"50 K": 101, "100 K": 100, "200 K": 93, "298 K": 80, "600 K": 10, "1000 K": -132}, "vibrational_entropy_J_per_K_mol_atoms": {"50 K": 1.1, "100 K": 3.9, "200 K": 10.0, "298 K": 15.4, "600 K": 28.2, "1000 K": 39.5}, "isochoric_heat_capacity_J_per_K_mol_atoms": {"50 K": 2.4, "100 K": 6.1, "200 K": 11.7, "298 K": 15.3, "600 K": 20.9, "1000 K": 23.2}, "isochoric_specific_heat_at_298_K_J_per_g_K": 0.655, "mean_on_site_force_constant_N_per_m": {"Y": 222, "P": 1042, "O": 409}, "rms_displacement_along_one_axis_at_298_K_Å": {"Y": 0.073, "P": 0.078, "O": 0.109}, "rms_displacement_along_one_axis_at_0_K_Å": {"Y": 0.036, "P": 0.041, "O": 0.061}, "rms_displacement_by_axis_at_298_K_Å": {"Y": {"a": 0.074, "b": 0.073, "c": 0.072}, "P": {"a": 0.075, "b": 0.08, "c": 0.078}, "O": {"a": 0.112, "b": 0.11, "c": 0.106}}}, "ground_state": {"method": "r²SCAN", "program": "dft", "energy_above_hull_meV_per_atom": 0, "magnetic_order": "none"}, "notes_on_the_results": {"notes": ["The optical frequencies at Γ are without the shift of the longitudinal modes, which takes none above the highest.", "The zone's boundary is listed only where a wave doubles the cell. The softest mode there has 71% of its kinetic energy on O and 25% on P. O moves furthest."]}, "run_times": {"this_property": ["r²SCAN single point, 544 runs: from 19 s (80 atoms, 16 k-points) to 1.8 min (160 atoms, 8 k-points) on 16 vCPUs, summing to 7.2 h.", "r²SCAN DFPT permittivity and Born charges with their ground state (80 atoms, 12 k-points, further k-points of its own for the field's response): 48 s on 16 vCPUs (AMD EPYC).", "phonopy, phonon spectrum and thermal properties from given force constants (80 atoms): 41 s on 4 vCPUs (AMD EPYC).", "phonopy, phonon density of states from given force constants (80 atoms): 10 s on 4 vCPUs (AMD EPYC).", "phonopy, phonon dispersion from given force constants (80 atoms): 4 s on 4 vCPUs (AMD EPYC).", "Together these used 116 vCPU-hours."]}}